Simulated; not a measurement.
{"material": "amorphous In₆₁Mg₂₄Ga₈W₇ oxide", "family": "amorphous oxide semiconductors", "design": {"base": "In", "second": "Ga", "second_percent": 8, "third": "Mg", "third_percent": 24, "fourth": "W", "fourth_percent": 7}, "nominal_atomic_percent": {"Ga": 3.22, "In": 24.55, "Mg": 9.66, "O": 59.76, "W": 2.82}, "method": "One cell of this glass, which learned potentials quenched from the melt and DFT then relaxed. One cell's values scatter about the glass's. Springs kept the hot anions from pairing. So fast a quench leaves more disorder than a real glass has, and the composition may really crystallise or unmix. VASP then calculated the cells in r²SCAN+rVV10 at one k-point, without spin. A cell counts as relaxed if no force is over 0.15 eV/Å. A learned potential proposes how the ions follow a strain or a field, and directions in which it slides are pinned. That can leave one cell's modulus a fifth too high. The moduli are Voigt's averages, an upper bound. Neighbours are counted within 1.32 times the cation's usual distance to its three nearest anions, and their means are over the cations. The mean bond length averages each kind of bond's median. The formation energy is from the elements' crystals and molecules, whose runs had their own cutoff and k-meshes, with no correction. The electrons' responses are plain r²SCAN's. The spectrum is of independent electrons on a finer mesh, with the empty bands raised by HSE06's shift. Tauc's line is fitted where α is 30,000 to 200,000 per cm, and no gap is given where it ends well below the cells' lowest transitions. The index is at 633 nm, from ε∞ in a finite field, with that spectrum's dispersion.", "check_against_measurements": {"summary": "Against measurements on dense films and bulk glasses of oxides and oxynitrides, this method's mean error, and its root-mean-square error in a change, were: density 1% low and 5% (45 cases); Young's modulus 18% low and 21% (29 cases); index 1% high and 3% (34 cases); dielectric constant κ 3% low and 37% (76 cases); Tauc gap 13% low and 23% (31 cases, and 1 with no value). Over amorphous materials of all sorts, they were 1% high and 2% for 50 bond lengths, and 1% high and 13% for 53 coordination numbers. No formation energy or thermal conductivity was compared.", "properties": {"density": {"bar": "met", "least_change_taken_as_resolved": "12%"}, "Young's modulus": {"bar": "missed, with an error in a change of 21% (23% among films), against a bar of 11% and 64% for predicting no change", "least_change_taken_as_resolved": "26%"}, "refractive index": {"bar": "missed, with an error in a change of 4.1% among films, against a bar of 3.5% and 19% for predicting no change", "least_change_taken_as_resolved": "7%"}, "dielectric constant κ": {"bar": "missed, with an error in a change of 37% (45% among films), against a bar of 15% and 90% for predicting no change", "least_change_taken_as_resolved": "57%"}, "mean bond length": {"bar": "missed, with an error in a change of 2.7% among films, against a bar of 2% and 22% for predicting no change", "least_change_taken_as_resolved": "4%"}, "mean coordination number": {"bar": "missed, with an error in a change of 13% (15% among films), against a bar of 10% and 69% for predicting no change", "least_change_taken_as_resolved": "17%"}}}, "atoms_in_the_cell": {"Ga": 4, "In": 24, "Mg": 9, "O": 60, "W": 3}, "density_g_per_cm3": 6.217, "youngs_modulus_gpa": 103.76, "mean_coordination": 5.325, "mean_bond_length_angstrom": 2.094, "formation_energy_ev_per_atom": -2.053, "static_dielectric_constant": 16.432, "refractive_index": 2.045, "tauc_gap_ev": 2.904, "bulk_modulus_gpa": 104.907, "shear_modulus_gpa": 38.857, "electronic_dielectric_constant": 3.968, "hse06_gap_between_levels_at_gamma_ev": 2.61, "failures": [], "structure_from_the_learned_potential": {"cubic_cell_side_angstrom": 10.873, "positions_angstrom": {"Ga": [[5.43, 9.953, 9.795], [4.931, 7.766, 3.087], [5.366, 5.266, 0.887], [7.538, 8.561, 7.958]], "In": [[0.918, 2.135, 2.928], [10.809, 8.97, 8.625], [8.35, 7.587, 3.713], [1.583, 0.376, 5.463], [9.669, 4.816, 3.385], [8.746, 10.403, 5.925], [0.602, 5.99, 8.388], [3.51, 6.224, 5.682], [6.506, 10.671, 2.368], [4.611, 2.02, 0.226], [9.726, 10.253, 2.786], [3.108, 4.345, 9.199], [1.324, 10.308, 0.387], [7.61, 2.113, 4.856], [2.897, 1.186, 8.354], [1.324, 3.786, 5.999], [5.382, 3.555, 6.625], [9.247, 2.849, 7.761], [8.015, 3.635, 1.045], [3.087, 8.779, 7.867], [2.679, 5.218, 2.691], [5.381, 9.792, 5.912], [10.658, 6.088, 0.54], [3.23, 7.532, 0.151]], "Mg": [[9.259, 5.926, 6.536], [0.97, 3.105, 0.144], [6.596, 1.02, 7.983], [1.601, 8.158, 2.681], [6.454, 6.924, 5.929], [3.501, 10.611, 2.907], [4.106, 2.709, 3.431], [6.24, 4.812, 3.929], [7.021, 8.053, 0.703]], "O": [[9.924, 6.89, 9.625], [0.344, 1.261, 0.912], [0.578, 6.896, 4.192], [0.014, 0.644, 3.956], [6.337, 6.895, 3.841], [9.02, 9.601, 7.864], [7.22, 7.742, 9.643], [7.218, 2.871, 7.171], [4.033, 2.95, 7.935], [3.468, 10.575, 6.772], [6.336, 9.926, 0.455], [2.878, 4.396, 4.676], [5.152, 7.303, 1.304], [3.316, 7.072, 3.633], [2.35, 5.184, 7.367], [7.327, 8.677, 5.928], [3.894, 5.526, 10.678], [4.961, 0.849, 9.405], [5.411, 5.35, 5.744], [7.838, 3.703, 3.167], [2.729, 1.274, 3.886], [1.695, 6.629, 1.397], [10.088, 4.058, 1.198], [8.47, 1.493, 0.946], [5.665, 2.895, 4.642], [10.507, 2.301, 9.507], [0.181, 3.619, 4.232], [8.465, 5.813, 4.855], [5.045, 9.582, 3.66], [1.701, 9.337, 4.309], [4.187, 8.654, 9.606], [6.23, 9.87, 8.137], [10.522, 7.338, 6.854], [2.121, 7.644, 6.348], [9.753, 8.975, 4.628], [4.705, 7.88, 6.528], [6.697, 0.505, 6.034], [7.196, 5.798, 0.394], [1.529, 1.924, 6.858], [5.881, 5.168, 8.845], [4.801, 1.152, 2.105], [1.143, 4.812, 10.022], [10.006, 10.221, 10.304], [7.73, 6.568, 7.545], [9.434, 6.506, 2.222], [6.039, 3.493, 0.373], [7.948, 8.999, 2.247], [1.766, 10.442, 9.226], [0.182, 9.163, 1.696], [1.647, 7.753, 9.146], [0.539, 9.797, 6.631], [4.763, 4.618, 2.539], [8.215, 1.151, 9.146], [9.307, 1.569, 6.086], [2.89, 9.367, 1.467], [2.18, 3.376, 1.866], [10.43, 4.475, 7.107], [2.745, 2.413, 10.193], [8.524, 4.392, 9.306], [8.033, 0.441, 3.613]], "W": [[7.412, 5.817, 9.31], [9.499, 1.061, 10.398], [0.632, 8.222, 5.411]]}}, "structure_relaxed_by_dft": {"cubic_cell_side_angstrom": 10.837, "positions_angstrom": {"Ga": [[5.423, 9.906, 9.753], [4.911, 7.76, 3.061], [5.347, 5.259, 0.886], [7.532, 8.541, 7.921]], "In": [[0.915, 2.127, 2.928], [10.784, 8.953, 8.599], [8.306, 7.579, 3.713], [1.595, 0.361, 5.455], [9.639, 4.814, 3.37], [8.731, 10.386, 5.88], [0.604, 5.97, 8.354], [3.496, 6.198, 5.643], [6.525, 10.684, 2.351], [4.575, 2.014, 0.233], [9.707, 10.23, 2.758], [3.084, 4.311, 9.176], [1.324, 10.275, 0.391], [7.599, 2.136, 4.865], [2.88, 1.169, 8.33], [1.331, 3.761, 5.981], [5.388, 3.584, 6.651], [9.252, 2.83, 7.753], [7.973, 3.59, 1.06], [3.089, 8.733, 7.818], [2.657, 5.186, 2.663], [5.372, 9.783, 5.87], [10.604, 6.082, 0.53], [3.2, 7.502, 0.122]], "Mg": [[9.212, 5.892, 6.525], [0.922, 3.088, 0.136], [6.56, 1.032, 7.957], [1.626, 8.125, 2.67], [6.429, 6.923, 5.897], [3.519, 10.599, 2.886], [4.109, 2.712, 3.468], [6.216, 4.797, 3.921], [7.011, 8.036, 0.712]], "O": [[9.886, 6.892, 9.578], [0.284, 1.233, 0.934], [0.587, 6.831, 4.169], [0.03, 0.623, 3.954], [6.311, 6.867, 3.814], [9.004, 9.598, 7.82], [7.198, 7.733, 9.621], [7.227, 2.883, 7.154], [4.017, 2.927, 7.915], [3.451, 10.547, 6.739], [6.311, 9.899, 0.462], [2.881, 4.358, 4.643], [5.134, 7.279, 1.278], [3.296, 7.046, 3.6], [2.355, 5.156, 7.338], [7.323, 8.664, 5.857], [3.872, 5.498, 10.637], [4.919, 0.837, 9.379], [5.395, 5.349, 5.724], [7.811, 3.686, 3.17], [2.729, 1.278, 3.877], [1.678, 6.606, 1.384], [10.031, 4.036, 1.186], [8.385, 1.433, 0.998], [5.658, 2.909, 4.659], [10.455, 2.253, 9.492], [0.189, 3.622, 4.214], [8.426, 5.79, 4.841], [5.053, 9.57, 3.633], [1.715, 9.282, 4.304], [4.191, 8.595, 9.549], [6.215, 9.845, 8.087], [10.473, 7.312, 6.829], [2.104, 7.583, 6.338], [9.749, 8.935, 4.597], [4.693, 7.872, 6.478], [6.664, 0.536, 6.017], [7.179, 5.788, 0.391], [1.497, 1.906, 6.86], [5.857, 5.148, 8.786], [4.808, 1.175, 2.114], [1.119, 4.786, 9.984], [9.925, 10.142, 10.296], [7.69, 6.577, 7.513], [9.39, 6.506, 2.21], [6.021, 3.477, 0.35], [7.935, 8.993, 2.238], [1.73, 10.397, 9.196], [0.204, 9.117, 1.696], [1.661, 7.709, 9.131], [0.556, 9.744, 6.608], [4.744, 4.592, 2.531], [8.143, 1.148, 9.155], [9.305, 1.571, 6.075], [2.901, 9.344, 1.459], [2.133, 3.366, 1.823], [10.411, 4.465, 7.075], [2.702, 2.375, 10.17], [8.525, 4.406, 9.247], [8.034, 0.442, 3.649]], "W": [[7.387, 5.81, 9.284], [9.431, 1.019, 10.401], [0.616, 8.172, 5.381]]}}, "run_times": ["melt and quench on the learned potential PET-MAD-S 1.6 (with VASP's single points, to correct its pressure), 6 runs (98 to 102 atoms): 2,486 to 5,239 s each on 16 vCPUs (AMD EPYC, Intel Xeon).", "r²SCAN+rVV10 relaxation in VASP, 6 runs (98 to 102 atoms): 981 to 5,202 s each on 16 vCPUs (AMD EPYC, Intel Xeon).", "r²SCAN response to a field in VASP, 4 runs (100 to 102 atoms): 1,862 to 3,369 s each on 16 vCPUs (AMD EPYC, Intel Xeon).", "r²SCAN+rVV10 force constants in VASP, 4 runs (100 to 102 atoms): 1,329 to 1,929 s each on 16 vCPUs (AMD EPYC, Intel Xeon).", "r²SCAN+rVV10 elastic constants in VASP, 6 runs (98 to 102 atoms): 2,420 to 5,415 s each on 16 vCPUs (AMD EPYC, Intel Xeon).", "HSE06 levels in VASP, 4 runs (100 to 102 atoms): 356 to 481 s each on 16 vCPUs (AMD EPYC).", "r²SCAN optical spectrum in VASP, 4 runs (100 to 102 atoms): 1,469 to 2,412 s each on 16 vCPUs (AMD EPYC, Intel Xeon)."]}